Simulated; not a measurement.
{"formula": "Y2MgIr", "space_group": "P4/mmm", "property": "electric field gradients and quadrupole couplings", "method": {"name": "r²SCAN", "program": "dft", "known_error": "These runs use's own PAW data, which differ from the ground state's."}, "notes": ["The gradients are for atoms at rest. Vzz is the tensor's principal value of largest size. A coupling is the size of eQVzz/h, for the isotope's tabulated quadrupole moment Q (Stone, IAEA, INDC(NDS)-0833, 2021).", "Spin–orbit coupling is left out, which can move the gradients at and beside Ir. In our tests it moved some heavy elements' by next to nothing, and Bi's in Bi₂Se₃ by over half."], "caution": "Some of these results are doubtful; see the notes after them.", "structure": {"cell": {"a": 3.504, "c": 7.816}, "sites": [["Y", "2g", 0, 0, 0.2924], ["Mg", "1c", 0.5, 0.5, 0], ["Ir", "1d", 0.5, 0.5, 0.5]], "relaxed_in": "r²SCAN", "starting_structure": "a calculated one from the Alexandria database"}, "values": {"sites": {"Y": {"Vzz_1e21_V_per_m2": 2.17, "asymmetry": 0.0}, "Mg": {"Vzz_1e21_V_per_m2": 0.44, "asymmetry": 0.0, "isotope": "25Mg", "quadrupole_coupling_size_MHz": 2.1, "highest_NQR_line_MHz": 0.63}, "Ir": {"Vzz_1e21_V_per_m2": -4.4, "asymmetry": 0.0, "Vzz_axis": "along c", "isotope": "191Ir", "quadrupole_coupling_size_MHz": 86.8, "highest_NQR_line_MHz": 43.4}}}, "ground_state": {"method": "r²SCAN", "program": "dft", "energy_above_hull_meV_per_atom": 73, "magnetic_order": "none"}, "notes_on_the_results": {"notes": ["By Löwdin's projections in the DFT code, Ir's d orbitals hold 8.15 electrons, and dxy + dx²−y² − (dxz + dyz)/2 − dz² is +0.02, with z along the axis of Vzz. These counts move charge from anions to cations, so they compare only between sites with like neighbours, and to about 0.03 electron. A positive imbalance makes Vzz more positive, but uneven p orbitals, which aren't counted, often outweigh it.", "The gradient at Ir is less sure than the known error says.", "At Y and Mg, a coarser mesh of k-points may change the gradient by up to a quarter, or by 0.04 × 10²¹ V/m² where it is small."]}, "run_times": {"this_property": ["r²SCAN single point with electric field gradients (4 atoms, 10,240 k-points): 81 s on 4 vCPUs (Intel Xeon).", "r²SCAN single point with electric field gradients on a coarser k-mesh as a check (4 atoms, 4,046 k-points): 26 s on 4 vCPUs (Intel Xeon).", "r²SCAN single point (4 atoms, 2,250 k-points): 21 s on 4 vCPUs (AMD EPYC).", "Together these used 8.5 vCPU-minutes."]}}